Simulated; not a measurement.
{"formula": "Ag3SbSe2S2", "space_group": "C2", "property": "point defect", "of": {"defect": "Sr on Ag's site", "site": ["Ag", "2a", 0, 0, 0]}, "method": {"name": "HSE06 supercell at one k-point, with the atoms held where r²SCAN+rVV10 left them after a search in PBEsol, and corrected for its size", "program": "VASP 6.6.1, with our DFT code for the band gap and the permittivities, and pydefect 0.10.1 for the correction"}, "notes": ["Charges from +1 to −1 were calculated, in a supercell of 48 atoms whose images lie 10.7 Å apart. There, at one mean-value k-point, away from Γ, VASP relaxed eleven defect structures with PBEsol, and then, with r²SCAN+rVV10, the best at each charge that the defect held. A relaxation stops, often at its first step in the second functional, once it is predicted to gain under 4 meV more in the first or 8 meV in the second, and that gain is counted. One that runs out of steps may have up to 50 meV left. The size correction (after Kumagai and Oba) uses a static permittivity of 10.7 to 14.6 by axis. Of two sites it is on the one that is lowest at a charge of +1, by 0.30 eV in PBEsol. Its other charges were started only there, and on another site its levels may differ.", "Only the nearest neighbours are listed, so longer bonds may be left out.", "A shallow level's depth isn't the hybrid's own, since the model takes its mass and permittivity from the study in r²SCAN.", "The remaining notes are on the crystal's structure and ground state.", "r²SCAN+rVV10 puts Cu's and Ag's filled d levels too high, so such a compound's gap is typically 0.6 to 1.1 eV too narrow, and can close."], "caution": "Some of these results are doubtful; see the notes after them.", "values": {"host_band_gap_eV": 1.08, "stable_charges": [1, 0], "further_charges_may_be_stable": true, "transition_levels": [{"charges": "+1/0", "above_valence_band_eV": 1.06, "below_conduction_band_eV": 0.02, "kind": "shallow donor"}]}, "structure": {"cell": {"a": 12.639, "b": 5.698, "c": 6.149, "beta": 118.61}, "sites": [["Ag", "2a", 0, 0, 0], ["Ag", "4c", 0.2191, 0.3434, 0.2694], ["Sb", "2b", 0, 0.4438, 0.5], ["Se", "4c", 0.1435, 0.169, 0.8354], ["S", "4c", 0.1099, 0.6717, 0.3511]], "relaxed_in": "r²SCAN+rVV10", "starting_structure": "a calculated one from the Open Quantum Materials Database"}, "ground_state": {"method": "r²SCAN+rVV10", "program": "our DFT code", "energy_above_hull_meV_per_atom": 42, "magnetic_order": "none"}, "notes_on_the_results": {"notes": ["VASP then ran HSE06 on two of the defect's structures and on the perfect cell, with the atoms held. Those are the states that were stable in r²SCAN or might become so, and the hybrid hasn't tested any other charge. The valence-band top is the perfect cell's highest level, moved by r²SCAN's step from its k-point to the true top, and the gap of 1.1 eV is HSE06's by our DFT code. These values leave out spin–orbit coupling, which hardly changes the ground state's gap.", "As the Fermi level rises through the gap, the defect's charge goes from +1 to 0. (+1/0) is shallow: no deeper state of its electron was found, and a hydrogen-like model with a calculated band mass of 0.2 free-electron masses binds it by roughly 0.017 eV. No negative state was found to be stable in the gap.", "Counting from the valence-band top, the study from r²SCAN+rVV10's energies, in the same gap, has (+1/0) shallow, about 0.017 eV from the conduction-band bottom by a hydrogen-like model.", "At a charge of +1, it has 2 S at 2.84 Å, 2 Se at 3.00 Å and 1 Ag at 3.46 Å, where Ag had 2 Se at 2.65 Å, 2 S at 2.69 Å and 2 Ag at 3.14 Å (of which 1 Ag is now 3.47 Å away).", "In HSE06 some of the charge is in a band at a charge of 0, so that state is left out.", "At a charge of −1 the extra electrons spread widely from each of the search's usual starting structures that settled in PBEsol, whose conduction band lies too low. So four distorted starting structures were relaxed again at a k-point where that band lies 0.09 eV higher. The lowest structure that kept those electrons localised wasn't the best at that charge back at the usual k-point. A DX centre isn't ruled out.", "These further numbers aren't settled. A state at a charge of 0 isn't counted, since some of the charge is in a band. If it is counted, then by HSE06's own states, at +1 and 0, (+1/0) lies 0.58 eV inside the conduction band. The energy of so spread an electron depends on the cell. At its one k-point, the perfect crystal's lowest empty level lies 0.73 eV above the conduction-band bottom, and the electron gains up to 0.11 eV by exchange with itself.", "The remaining notes are on the crystal's structure and ground state.", "The crystal's relaxation moved far from the starting structure."], "on_the_method": {"known_error": "Twenty donors' levels were 0.13 eV from measured ones on average, but the eight deeper than 0.1 eV were 0.3 off and the worst 1.2."}}, "run_times": {"this_property": ["Our DFT code, r²SCAN single point, 2 runs (8 atoms): 22 s (200 k-points) and 46 s (48 k-points) on 4 vCPUs.", "Our DFT code, r²SCAN single point with band energies (8 atoms, 120 k-points, bands at 172 k-points): 19 s on 16 vCPUs (AMD EPYC).", "Our DFT code, r²SCAN single point with band energies (8 atoms, 120 k-points, bands at 5 k-points): 25 s on 4 vCPUs (AMD EPYC).", "Our DFT code, HSE06 single point with band energies (8 atoms, 75 k-points, bands at 2 k-points): 96 s on 16 vCPUs (AMD EPYC).", "Our DFT code, r²SCAN single point with band energies (8 atoms, 5×5×5 k-mesh, bands at 4 k-points): 16 s on 4 vCPUs (AMD EPYC).", "Our DFT code, r²SCAN DFPT Γ-point phonons, permittivity and Born charges with their ground state (8 atoms, 200 k-points, further k-points of its own for the field's response): 2.3 min on 16 vCPUs (AMD EPYC).", "pydefect, finite-size charge corrections, 12 runs: 2 to 4 s each on 4 vCPUs (AMD EPYC), summing to 35 s.", "Its runs, timed or not, include those on the perfect crystal, and the semilocal search for the defect's structures."]}}